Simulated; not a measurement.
{"material": "amorphous Sb₃₉Te₆₁", "family": "selector and phase-change alloys", "design": {"base": "Te", "second": "Sb", "second_percent": 39, "third": null, "third_percent": 0, "fourth": null, "fourth_percent": 0}, "nominal_atomic_percent": {"Sb": 39.0, "Te": 61.0}, "method": "One cell of this glass, which learned potentials quenched from the melt and DFT then relaxed. One cell's values scatter about the glass's. The melts were cooled under a load, which was chosen to bring six trial glasses near their measured densities. So fast a quench leaves more disorder than a real glass has, and the composition may really crystallise or unmix. VASP then calculated the cells in r²SCAN+rVV10 at one k-point, without spin. A cell counts as relaxed if no force is over 0.15 eV/Å. A learned potential proposes how the ions follow a strain or a field, and directions in which it slides are pinned. That can leave one cell's modulus a fifth too high. The moduli are Voigt's averages, an upper bound. Neighbours are counted within 0.4 Å of the sum of their covalent radii but not across four-membered rings, and their means are over the atoms. The mean bond length averages each kind of bond's median. The formation energy is from the elements' crystals and molecules, whose runs had their own cutoff and k-meshes, with no correction. The electrons' responses are plain r²SCAN's. The spectrum is of independent electrons on a finer mesh, with the empty bands raised by HSE06's shift. Tauc's line is fitted where α is 100,000 to 400,000 per cm. The index is at 1550 nm, from that spectrum alone. The index leaves out the defects' absorption, below the Tauc gap or under 0.25 eV in r²SCAN. A nearly gapless cell's index can be a fifth from the others'.", "check_against_measurements": {"summary": "Against measurements on chalcogenide films and glasses, this method's mean error, and its root-mean-square error in a change, were: density 3% low and 4% (32 cases, and 1 with no value); Young's modulus 14% low and 20% (32 cases); index 7% high and 11% (18 cases); dielectric constant κ 4% high and 24% (8 cases, and 2 with no value); Tauc gap 22% low and 29% (27 cases). Over amorphous materials of all sorts, they were 1% high and 2% for 50 bond lengths, and 1% high and 13% for 53 coordination numbers. Between like materials the Tauc gap did no better than predicting no change. There were too few cases to judge dielectric constant κ. No formation energy or thermal conductivity was compared.", "properties": {"density": {"bar": "met", "least_change_taken_as_resolved": "10%"}, "Young's modulus": {"bar": "missed, with an error in a change of 20%, against a bar of 13% and 44% for predicting no change", "least_change_taken_as_resolved": "22%"}, "refractive index": {"bar": "missed, with an error in a change of 11%, against a bar of 3.5% and 22% for predicting no change", "least_change_taken_as_resolved": "13%"}, "mean bond length": {"bar": "missed, with an error in a change of 2.7% among films, against a bar of 2% and 22% for predicting no change", "least_change_taken_as_resolved": "4%"}, "mean coordination number": {"bar": "missed, with an error in a change of 13% (15% among films), against a bar of 10% and 69% for predicting no change", "least_change_taken_as_resolved": "17%"}}, "failed": {"Tauc gap, between like materials": "an error in a change of 29%, against a bar of 9% and 24% for predicting no change"}}, "atoms_in_the_cell": {"Sb": 40, "Te": 62}, "density_g_per_cm3": 5.885, "youngs_modulus_gpa": 23.946, "mean_coordination": 2.765, "mean_bond_length_angstrom": 2.923, "formation_energy_ev_per_atom": 0.014, "refractive_index": 5.58, "tauc_gap_ev": 0.488, "bulk_modulus_gpa": 19.259, "shear_modulus_gpa": 9.262, "hse06_gap_between_levels_at_gamma_ev": 0.801, "failures": ["It gave no response to a field. Its Born charges missed their sum rule by over 0.1 e an atom, as a stalled run's can, and it is left out."], "structure_from_the_learned_potential": {"cubic_cell_side_angstrom": 15.1, "positions_angstrom": {"Sb": [[8.658, 5.645, 6.723], [4.652, 11.503, 5.436], [12.607, 14.339, 3.868], [3.031, 6.085, 0.516], [15.076, 14.22, 9.119], [15.035, 8.87, 14.215], [14.687, 4.22, 0.029], [7.226, 12.113, 12.334], [11.874, 9.718, 3.733], [11.828, 6.658, 12.816], [7.258, 1.303, 10.427], [8.465, 12.045, 4.411], [11.48, 5.7, 4.109], [13.815, 2.081, 5.445], [5.952, 9.894, 1.337], [5.312, 3.831, 6.804], [2.852, 3.332, 10.194], [5.935, 4.626, 13.18], [11.879, 1.916, 13.075], [4.38, 14.389, 2.169], [2.367, 10.292, 8.488], [7.081, 2.226, 3.484], [0.38, 14.758, 1.913], [10.824, 14.035, 7.545], [2.368, 4.458, 4.125], [7.174, 7.944, 9.421], [2.492, 5.604, 8.374], [9.073, 12.506, 1.575], [14.685, 8.007, 10.091], [14.761, 1.887, 8.256], [12.059, 14.906, 15.081], [12.372, 11.399, 12.157], [11.843, 7.48, 1.773], [7.919, 0.345, 14.585], [0.987, 12.939, 4.812], [4.165, 13.77, 10.02], [7.242, 8.432, 13.494], [15.087, 8.005, 5.818], [14.784, 3.852, 10.77], [11.489, 5.994, 8.687]], "Te": [[8.775, 5.374, 9.741], [2.513, 7.808, 10.166], [14.497, 9.907, 7.847], [3.17, 3.962, 13.188], [14.608, 7.06, 1.661], [14.49, 4.53, 4.193], [13.719, 1.861, 1.626], [11.959, 9.428, 14.218], [1.718, 0.631, 4.229], [8.984, 13.689, 10.667], [2.479, 3.382, 1.518], [5.779, 1.775, 0.871], [14.951, 6.246, 12.711], [14.68, 10.051, 3.803], [5.703, 3.803, 9.96], [7.832, 13.234, 8.01], [5.97, 6.671, 6.934], [0.065, 10.456, 11.577], [8.798, 2.439, 12.963], [9.731, 0.768, 1.647], [9.181, 3.767, 2.393], [8.994, 6.293, 13.835], [10.102, 13.181, 13.501], [0.012, 11.58, 0.478], [13.407, 13.192, 6.294], [3.125, 11.689, 3.052], [4.682, 10.809, 11.576], [2.332, 2.228, 7.428], [11.98, 12.135, 1.974], [11.36, 3.258, 6.392], [8.713, 9.81, 11.488], [11.786, 4.207, 14.905], [10.032, 11.048, 8.129], [5.423, 10.451, 8.909], [5.671, 0.271, 8.113], [10.0, 14.831, 4.946], [14.129, 13.34, 13.34], [2.432, 14.971, 15.075], [1.885, 15.039, 11.055], [2.99, 8.969, 6.118], [7.943, 2.836, 6.609], [6.575, 9.729, 4.076], [14.89, 2.062, 13.098], [14.744, 5.529, 8.065], [8.791, 9.734, 0.961], [2.901, 8.926, 14.201], [11.349, 1.518, 8.659], [5.374, 7.064, 11.839], [8.553, 8.988, 7.017], [5.414, 0.111, 12.234], [11.661, 8.308, 10.332], [12.779, 14.569, 10.843], [2.858, 7.108, 3.256], [6.031, 12.684, 0.521], [5.849, 6.027, 0.638], [2.629, 11.763, 14.604], [5.455, 4.48, 3.944], [11.922, 4.17, 10.874], [6.343, 13.892, 4.602], [8.657, 6.314, 3.698], [12.117, 7.699, 6.023], [2.553, 13.134, 7.173]]}}, "structure_relaxed_by_dft": {"cubic_cell_side_angstrom": 15.336, "positions_angstrom": {"Sb": [[8.721, 5.755, 6.727], [4.752, 11.6, 5.57], [12.713, 14.623, 4.002], [3.149, 6.273, 0.537], [0.001, 14.326, 9.204], [15.302, 8.954, 14.288], [14.835, 4.307, 15.228], [7.537, 12.295, 12.528], [12.094, 9.783, 3.727], [12.0, 6.845, 12.984], [7.24, 1.429, 10.706], [8.669, 12.087, 4.415], [11.53, 5.816, 4.272], [14.009, 2.221, 5.668], [6.142, 10.123, 1.245], [5.413, 3.706, 7.014], [2.827, 3.414, 10.461], [5.978, 4.825, 13.488], [12.0, 1.897, 13.242], [4.486, 14.627, 2.285], [2.435, 10.361, 8.682], [7.491, 2.135, 3.603], [0.45, 15.078, 2.048], [11.149, 14.086, 7.688], [2.204, 4.879, 4.215], [7.227, 8.153, 9.431], [2.56, 5.71, 8.592], [9.25, 12.8, 1.627], [14.969, 8.129, 10.235], [14.995, 1.818, 8.473], [12.256, 15.105, 15.296], [12.541, 11.672, 12.373], [12.007, 7.462, 1.807], [8.117, 0.378, 14.922], [1.185, 13.384, 4.942], [4.266, 14.012, 10.246], [7.463, 8.595, 13.602], [15.292, 8.277, 5.916], [14.886, 3.884, 10.866], [11.704, 6.066, 8.843]], "Te": [[9.002, 5.625, 9.714], [2.589, 7.925, 10.378], [14.81, 10.143, 8.026], [3.232, 4.227, 13.499], [14.734, 6.859, 1.628], [14.57, 4.651, 4.236], [14.0, 1.86, 1.538], [12.256, 9.509, 14.454], [1.841, 0.791, 4.299], [8.935, 14.006, 10.714], [2.317, 3.699, 1.653], [5.992, 1.744, 1.039], [15.166, 6.347, 12.791], [14.874, 10.2, 3.754], [5.636, 3.886, 10.329], [7.804, 13.673, 8.128], [6.029, 6.619, 6.967], [0.106, 10.532, 11.837], [8.823, 2.495, 13.268], [10.025, 0.934, 1.64], [9.305, 3.97, 2.394], [9.211, 6.47, 14.005], [10.397, 13.368, 13.69], [0.032, 11.709, 0.361], [13.579, 13.244, 6.295], [3.157, 11.941, 3.253], [4.929, 11.159, 11.666], [2.385, 2.199, 7.772], [12.122, 12.425, 2.104], [11.55, 3.264, 6.651], [8.871, 9.978, 11.507], [11.942, 4.157, 15.024], [9.999, 11.271, 8.047], [5.55, 10.606, 9.015], [5.726, 0.447, 8.316], [10.129, 14.925, 5.139], [14.388, 13.462, 13.638], [2.527, 15.118, 0.15], [1.863, 15.087, 11.223], [2.97, 9.004, 6.278], [8.106, 2.917, 6.745], [6.674, 9.888, 3.997], [14.973, 2.019, 13.061], [15.108, 5.742, 8.103], [8.967, 10.07, 0.867], [2.987, 9.017, 14.161], [11.633, 1.377, 8.818], [5.594, 7.204, 11.971], [8.463, 9.212, 6.984], [5.417, 0.12, 12.45], [11.919, 8.417, 10.477], [12.971, 14.434, 10.782], [2.856, 7.411, 3.283], [6.086, 12.967, 0.607], [5.971, 6.277, 0.702], [2.695, 11.736, 14.853], [5.18, 3.651, 4.18], [12.017, 4.179, 11.003], [6.568, 13.899, 4.882], [8.712, 6.469, 3.658], [12.186, 7.954, 6.13], [2.76, 13.264, 7.249]]}}, "run_times": ["melt and quench on a learned NEP in LAMMPS, and an anneal on PET-MAD-S 1.6, 6 runs (98 to 102 atoms): 1,410 to 1,587 s each on 4 vCPUs (AMD EPYC).", "r²SCAN+rVV10 relaxation in VASP, 6 runs (98 to 102 atoms): 662 to 2,867 s each on 16 vCPUs (AMD EPYC, Intel Xeon).", "r²SCAN response to a field in VASP, with no result, 3 runs: 54 to 8,787 s each on 16 vCPUs (AMD EPYC, Intel Xeon).", "r²SCAN+rVV10 elastic constants in VASP, 6 runs (98 to 102 atoms): 839 to 1,548 s each on 16 vCPUs (AMD EPYC, Intel Xeon).", "HSE06 levels in VASP, 4 runs (98 to 102 atoms): 148 to 190 s each on 16 vCPUs (AMD EPYC, Intel Xeon).", "r²SCAN optical spectrum in VASP, 4 runs (98 to 102 atoms): 566 to 1,087 s each on 16 vCPUs (AMD EPYC).", "r²SCAN response to a field in VASP (102 atoms): 5,180 s on 16 vCPUs (Intel Xeon)."]}